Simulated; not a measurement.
{"material": "α-FeSi₂ on AlSb(110)", "family": "semiconductors under one contact", "design": {"semiconductor": "AlSb", "face": "(110)", "contact": "alpha-FeSi2"}, "name": "α-FeSi₂ on AlSb(110)", "semiconductor": "AlSb", "semiconductor_face": "(110)", "contact": "alpha-FeSi2", "contact_structure": "tetragonal", "contact_space_group": "P4/mmm", "spin": "none, so any magnetic order is left out", "terminating_element": null, "segregated_element": null, "method": "Periodic cells of alternating semiconductor and contact, each with two interfaces and its own orientation of the contact, which takes the strain. The learned potential PET-MAD chose each cell's endings and arrangement. Our DFT code then relaxed all but the semiconductor's middle in r²SCAN (PAW, 480 eV). A barrier joins r²SCAN's Fermi level to the bulk's HSE06 band edges through the electrostatic potential in that middle, with spin–orbit coupling in the valence edge. It and the interface energy are means of the cell's two interfaces. The interface energy is against the bulk semiconductor and the strained contact, whose strain energy is the learned potential's, at the chemical potentials given, which are in the middle of any range that is left free, and against the pure element for any added atoms. That with no reservoir has each cell at the potentials that favour it least, of those that the two crystals allow. A relaxation has settled once its forces are under 0.12 eV/Å and the next step promises under 0.03 eV, or once they are under 0.35 eV/Å and two steps have gained under 0.03 eV.", "check_against_measurements": {"summary": "The calculated electron barriers were compared with 84 published values, for cleanly laid metals and a few silicides on 16 semiconductors, and their difference between two semiconductors under one contact was 0.42 eV off (root mean square), or 0.38 eV without two partly finished cases. Diamond, SiC, GaN and ZnO were then set aside, as their barriers had been 0.6 to 1.2 eV off in separate checks of changing the contact, and on the other eleven it was 0.30 eV off, against 0.58 eV for predicting none, with barriers that were 0.16 eV too low on average, and nearly 0.4 eV on ZnS, ZnTe and CdTe. The difference between two contacts on one III–V crystal was worse than predicting none, and so was that between two nitrides or other such compounds on Si or Ge. On Ge, counting a later comparison, six of the seven contacts that were calculated under 0.35 eV measure 0.49 to 0.60. The ordered alloys, InAs, GaSb, AlSb, AlP, BP, BAs, BeTe, CdSe, the polar faces of CdS, compound contacts on any of these but Si and Ge, hole barriers, interface energies and the effect of changing the face are unchecked.", "properties": {"electron barrier": {"bar": "missed, with an error in a change of 0.42 eV, against a bar of 0.40 and 1.50 for predicting no change, once two partly finished cases are counted", "least_change_taken_as_resolved": "0.45 eV"}}, "failed": {"a barrier's change between two contacts on one III–V crystal": "an error in a change of 0.22 eV, against a bar of 0.40 and 0.17 for predicting no change", "a barrier's change between two nitrides or other such compounds on Si or Ge": "an error in a change of 0.36 eV, against a bar of 0.40 and 0.26 for predicting no change"}}, "notes": ["with one cell, the barrier is that of the arrangement found, and another search could give a different one", "every interface is clean and at 0 K; the search lets the outer 3 to 4 Å of each crystal mix, which for a reactive metal can take up most or all of the contact, as that may be only 11 Å thick", "the search is short and can miss the lowest arrangement, and the barriers have no image lowering or band bending", "the k-mesh is shifted to leave out the zone's centre, so states at a band's very edge aren't sampled; a negative barrier means that the Fermi level lies in the band, and its size is rough", "VASP supplied the band edges' small steps from the k-mesh to the true extrema, and the spin–orbit shift"], "electron_barrier_eV": 1.32, "hole_barrier_eV": 0.26, "hse06_band_gap_eV": 1.57, "interface_energy_J_per_m2": 1.92, "interface_energy_with_no_reservoir_J_per_m2": 2.32, "values_are": "means over the cells", "cells_without_a_result": 0, "barrier_standard_error_eV": 0.14, "barrier_standard_error_is": "from the 0.14 eV by which such a contact's cells usually scatter", "chemical_potentials_against_the_elements_eV": {"Al": -0.27, "Sb": -0.27, "Fe": -0.32, "Si": -0.16}, "cells": [{"contact_face": "(001)", "contact_strains_percent": [3.0, -2.9], "area_angstrom2": 108.0, "formula": "Al55Fe60Sb52Si91", "electron_barrier_eV": 1.32, "hole_barrier_eV": 0.26, "interface_energy_J_per_m2": 1.92, "depth_of_the_deepest_atom_whose_bonding_differs_from_the_bulks_angstrom": 4.2, "k_mesh": [4, 2, 1], "largest_force_eV_per_angstrom": 0.095, "relaxation_settled": true, "thickest_mixed_layer_angstrom": 0.0, "contact_atoms": 151, "contact_atoms_over_3.6_angstrom_from_the_semiconductors": 99, "structure_from_the_learned_potential": {"lattice_angstrom": [[-8.74, 0.0, 0.0], [-4.37, -12.361, 0.0], [3.374, 3.118, 45.035]], "species": ["Si", "Si", "Si", "Si", "Si", "Si", "Si", "Si", "Si", "Si", "Si", "Si", "Si", "Si", "Si", "Fe", "Fe", "Fe", "Fe", "Fe", "Fe", "Fe", "Fe", "Fe", "Fe", "Fe", "Fe", "Fe", "Fe", "Fe", "Si", "Al", "Al", "Al", "Al", "Al", "Al", "Sb", "Sb", "Sb", "Sb", "Sb", "Sb", "Sb", "Sb", "Al", "Al", "Al", "Sb", "Al", "Sb", "Al", "Sb", "Al", "Al", "Sb", "Al", "Sb", "Sb", "Sb", "Al", "Al", "Al", "Sb", "Al", "Al", "Al", "Al", "Sb", "Sb", "Sb", "Sb", "Al", "Al", "Al", "Al", "Sb", "Sb", "Sb", "Sb", "Al", "Al", "Al", "Al", "Sb", "Sb", "Sb", "Sb", "Al", "Al", "Al", "Al", "Sb", "Sb", "Sb", "Sb", "Al", "Al", "Al", "Al", "Sb", "Sb", "Sb", "Sb", "Al", "Al", "Al", "Al", "Sb", "Sb", "Sb", "Sb", "Al", "Sb", "Al", "Sb", "Sb", "Al", "Al", "Sb", "Al", "Sb", "Al", "Al", "Sb", "Sb", "Sb", "Sb", "Sb", "Sb", "Sb", "Al", "Al", "Al", "Al", "Al", "Al", "Al", "Fe", "Fe", "Fe", "Fe", "Fe", "Fe", "Fe", "Fe", "Fe", "Fe", "Fe", "Fe", "Fe", "Fe", "Fe", "Si", "Si", "Si", "Si", "Si", "Si", "Si", "Si", "Si", "Si", "Si", "Si", "Si", "Si", "Si", "Si", "Si", "Si", "Si", "Si", "Si", "Si", "Si", "Si", "Si", "Si", "Si", "Si", "Si", "Si", "Fe", "Fe", "Fe", "Fe", "Fe", "Fe", "Fe", "Fe", "Fe", "Fe", "Fe", "Fe", "Fe", "Fe", "Fe", "Si", "Si", "Si", "Si", "Si", "Si", "Si", "Si", "Si", "Si", "Si", "Si", "Si", "Si", "Si", "Si", "Si", "Si", "Si", "Si", "Si", "Si", "Si", "Si", "Si", "Si", "Si", "Si", "Si", "Si", "Fe", "Fe", "Fe", "Fe", "Fe", "Fe", "Fe", "Fe", "Fe", "Fe", "Fe", "Fe", "Fe", "Fe", "Fe", "Si", "Si", "Si", "Si", "Si", "Si", "Si", "Si", "Si", "Si", "Si", "Si", "Si", "Si", "Si"], "cartesian_positions_angstrom": [[-7.163, -11.318, -17.442], [-8.044, -0.662, -17.399], [-10.664, -9.694, -17.394], [-4.529, -10.515, -17.386], [-5.367, -7.981, -17.358], [-4.587, -2.257, -17.341], [-2.782, -7.218, -17.341], [-8.888, -6.393, -17.327], [-8.019, -8.847, -17.335], [-9.81, -12.164, -17.332], [-1.911, -1.452, -17.313], [-9.796, -3.902, -17.278], [-3.649, -4.737, -17.276], [-6.284, -5.544, -17.259], [-7.162, -3.088, -17.256], [-6.255, -9.675, -16.233], [-3.662, -0.576, -16.182], [-11.56, -11.344, -16.19], [-5.423, -12.141, -16.183], [-8.912, -10.498, -16.179], [-9.801, -8.063, -16.083], [-3.657, -8.874, -16.086], [-2.83, -3.063, -16.047], [-8.892, -2.255, -16.031], [-7.124, -7.231, -16.025], [-10.64, -5.591, -15.998], [-5.39, -3.894, -15.99], [-8.054, -4.765, -15.975], [-6.305, -1.419, -15.983], [-4.504, -6.398, -15.962], [-2.814, -7.31, -14.723], [-7.15, -11.223, -14.638], [-10.623, -9.872, -14.536], [-6.188, -5.582, -14.445], [-9.861, -3.754, -14.444], [-3.608, -4.722, -14.411], [-7.177, -3.092, -14.399], [-8.196, -0.427, -14.376], [-8.857, -6.63, -14.276], [-4.414, -1.852, -14.237], [-5.507, -8.412, -14.241], [-2.308, -4.424, -12.037], [-6.722, -4.406, -12.033], [-6.604, -10.973, -11.938], [-10.76, -10.693, -11.916], [-4.401, -0.155, -11.854], [-12.979, -12.186, -11.8], [-8.898, -5.881, -11.697], [-4.378, -7.531, -10.143], [-6.457, -9.172, -9.881], [-8.731, -7.725, -9.796], [-2.195, -3.038, -9.792], [-8.683, -1.573, -9.79], [-11.023, -9.111, -9.779], [-6.517, -3.144, -9.719], [-4.396, -1.581, -9.662], [-4.353, -6.319, -7.767], [-6.551, -10.767, -7.691], [-10.948, -10.772, -7.661], [-2.205, -4.66, -7.652], [-4.379, -12.333, -7.63], [-8.743, -6.167, -7.629], [-8.751, -12.279, -7.584], [-6.514, -4.714, -7.589], [-6.555, -3.09, -5.463], [-2.185, -3.09, -5.463], [-6.555, -9.27, -5.463], [-10.925, -9.27, -5.463], [-8.74, -7.725, -5.463], [-4.37, -7.725, -5.463], [-4.37, -1.545, -5.463], [-8.74, -1.545, -5.463], [-4.37, 0.0, -3.278], [0.0, 0.0, -3.278], [-4.37, -6.18, -3.278], [-8.74, -6.18, -3.278], [-6.555, -4.635, -3.278], [-2.185, -4.635, -3.278], [-6.555, -10.816, -3.278], [-10.925, -10.816, -3.278], [-6.555, -9.27, -1.092], [-10.925, -9.27, -1.092], [-2.185, -3.09, -1.092], [-6.555, -3.09, -1.092], [-4.37, -1.545, -1.092], [-8.74, -1.545, -1.092], [-4.37, -7.725, -1.092], [-8.74, -7.725, -1.092], [-4.37, -6.18, 1.092], [-8.74, -6.18, 1.092], [0.0, 0.0, 1.092], [-4.37, 0.0, 1.092], [-6.555, -10.816, 1.092], [-10.925, -10.816, 1.092], [-2.185, -4.635, 1.092], [-6.555, -4.635, 1.092], [-2.185, -3.09, 3.278], [-6.555, -3.09, 3.278], [-10.925, -9.27, 3.278], [-6.555, -9.27, 3.278], [-4.37, -7.725, 3.278], [-8.74, -7.725, 3.278], [-8.74, -1.545, 3.278], [-4.37, -1.545, 3.278], [0.0, 0.0, 5.463], [-4.37, 0.0, 5.463], [-8.74, -6.18, 5.463], [-4.37, -6.18, 5.463], [-2.185, -4.635, 5.463], [-6.555, -4.635, 5.463], [-10.925, -10.816, 5.463], [-6.555, -10.816, 5.463], [-6.696, -9.087, 7.488], [-4.405, -7.76, 7.563], [-10.849, -9.134, 7.568], [-8.751, -1.604, 7.637], [-4.358, -1.592, 7.662], [-2.199, -3.154, 7.688], [-6.567, -3.171, 7.731], [-8.784, -7.486, 7.79], [-8.554, -12.112, 9.582], [-1.957, -4.933, 9.638], [-4.385, -12.301, 9.705], [-4.251, -6.215, 9.699], [-6.412, -10.507, 9.692], [-10.854, -10.79, 9.719], [-6.399, -4.569, 10.097], [-9.758, -7.276, 11.888], [-3.989, -7.963, 11.998], [-8.987, -1.335, 12.099], [-3.826, -0.288, 12.175], [-6.448, -9.304, 12.234], [-2.264, -4.615, 12.284], [-7.049, -6.455, 12.319], [-8.106, -4.033, 12.326], [-11.691, -10.806, 12.35], [-9.118, -9.974, 12.342], [-5.418, -3.319, 12.385], [-8.159, -8.212, 13.725], [-9.014, -5.71, 13.768], [-10.789, -8.979, 13.794], [-4.633, -9.816, 13.812], [-2.861, -6.543, 13.824], [-7.283, -2.387, 13.861], [-9.864, -3.187, 13.853], [-2.024, -0.774, 13.883], [-5.563, -7.378, 13.874], [-7.335, -10.72, 13.9], [-9.9, -11.534, 13.918], [-12.51, -12.309, 13.994], [-4.677, -1.633, 14.002], [-3.789, -4.05, 13.997], [-6.422, -4.9, 14.0], [-5.53, -11.464, 15.09], [-6.422, -9.042, 15.085], [-9.88, -7.352, 15.083], [-9.054, -9.828, 15.094], [-1.986, -4.87, 15.098], [-4.626, -5.75, 15.102], [-8.177, -4.043, 15.119], [-2.873, -2.403, 15.138], [-7.34, -6.589, 15.112], [-3.786, -8.184, 15.115], [-11.619, -10.615, 15.137], [-6.412, -0.786, 15.17], [-9.03, -1.587, 15.205], [-5.582, -3.255, 15.21], [-8.15, -12.337, 15.216], [-9.896, -7.374, 17.456], [-7.294, -6.558, 17.466], [-4.649, -5.731, 17.46], [-2.017, -4.9, 17.465], [-11.644, -10.66, 17.484], [-9.029, -9.84, 17.467], [-6.413, -9.023, 17.456], [-3.778, -8.199, 17.467], [-9.03, -1.607, 17.524], [-6.408, -0.784, 17.507], [-8.149, -12.317, 17.525], [-5.532, -11.489, 17.466], [-8.161, -4.074, 17.484], [-5.539, -3.253, 17.521], [-2.893, -2.426, 17.493], [-8.155, -8.198, 18.868], [-5.532, -7.376, 18.854], [-2.903, -6.549, 18.861], [-9.026, -5.729, 18.87], [-9.899, -11.487, 18.887], [-7.275, -10.663, 18.875], [-4.656, -9.842, 18.869], [-10.77, -9.016, 18.871], [-7.281, -2.432, 18.906], [-4.654, -1.605, 18.9], [-2.03, -0.776, 18.901], [-12.522, -12.311, 18.883], [-6.409, -4.909, 18.873], [-3.777, -4.08, 18.872], [-1.159, -3.256, 18.894], [-9.9, -7.37, 20.24], [-7.278, -6.553, 20.238], [-4.656, -5.728, 20.236], [-2.037, -4.905, 20.246], [-11.651, -10.66, 20.249], [-9.025, -9.839, 20.245], [-6.402, -9.015, 20.239], [-3.783, -8.191, 20.235], [-9.026, -1.599, 20.264], [-6.404, -0.775, 20.261], [-8.151, -12.309, 20.26], [-5.528, -11.483, 20.252], [-8.153, -4.084, 20.254], [-5.528, -3.26, 20.255], [-2.908, -2.43, 20.259], [-9.9, -7.381, 22.57], [-7.276, -6.554, 22.569], [-4.653, -5.725, 22.574], [-2.033, -4.899, 22.578], [-11.654, -10.691, 22.584], [-9.028, -9.865, 22.575], [-6.404, -9.037, 22.572], [-3.784, -8.208, 22.569], [-9.026, -1.609, 22.597], [-6.406, -0.794, 22.596], [-8.155, -12.335, 22.592], [-5.533, -11.514, 22.587], [-8.148, -4.075, 22.584], [-5.525, -3.253, 22.591], [-2.909, -2.434, 22.594], [-8.151, -8.208, 23.934], [-5.531, -7.38, 23.932], [-2.904, -6.55, 23.938], [-9.022, -5.727, 23.938], [-9.904, -11.512, 23.961], [-7.282, -10.687, 23.949], [-4.662, -9.863, 23.945], [-10.775, -9.036, 23.932], [-7.275, -2.434, 23.976], [-4.653, -1.613, 23.983], [-2.038, -0.794, 23.979], [-12.525, -12.332, 23.977], [-6.399, -4.902, 23.95], [-3.776, -4.077, 23.965], [-1.155, -3.253, 23.964], [-9.896, -7.378, 25.315], [-7.278, -6.553, 25.314], [-4.657, -5.726, 25.344], [-2.026, -4.896, 25.338], [-11.648, -10.682, 25.359], [-9.026, -9.861, 25.315], [-6.413, -9.033, 25.341], [-3.785, -8.206, 25.291], [-9.03, -1.614, 25.385], [-6.404, -0.789, 25.385], [-8.154, -12.325, 25.387], [-5.545, -11.504, 25.353], [-8.153, -4.082, 25.344], [-5.526, -3.258, 25.362], [-2.904, -2.434, 25.39]]}, "structure_relaxed_in_r2scan": {"lattice_angstrom": [[-8.74, 0.0, 0.0], [-4.37, -12.361, 0.0], [3.376, 3.129, 45.1]], "species": ["Si", "Si", "Si", "Si", "Si", "Si", "Si", "Si", "Si", "Si", "Si", "Si", "Si", "Si", "Si", "Fe", "Fe", "Fe", "Fe", "Fe", "Fe", "Fe", "Fe", "Fe", "Fe", "Fe", "Fe", "Fe", "Fe", "Fe", "Si", "Al", "Al", "Al", "Al", "Al", "Al", "Sb", "Sb", "Sb", "Sb", "Sb", "Sb", "Sb", "Sb", "Al", "Al", "Al", "Sb", "Al", "Sb", "Al", "Sb", "Al", "Al", "Sb", "Al", "Sb", "Sb", "Sb", "Al", "Al", "Al", "Sb", "Al", "Al", "Al", "Al", "Sb", "Sb", "Sb", "Sb", "Al", "Al", "Al", "Al", "Sb", "Sb", "Sb", "Sb", "Al", "Al", "Al", "Al", "Sb", "Sb", "Sb", "Sb", "Al", "Al", "Al", "Al", "Sb", "Sb", "Sb", "Sb", "Al", "Al", "Al", "Al", "Sb", "Sb", "Sb", "Sb", "Al", "Al", "Al", "Al", "Sb", "Sb", "Sb", "Sb", "Al", "Sb", "Al", "Sb", "Sb", "Al", "Al", "Sb", "Al", "Sb", "Al", "Al", "Sb", "Sb", "Sb", "Sb", "Sb", "Sb", "Sb", "Al", "Al", "Al", "Al", "Al", "Al", "Al", "Fe", "Fe", "Fe", "Fe", "Fe", "Fe", "Fe", "Fe", "Fe", "Fe", "Fe", "Fe", "Fe", "Fe", "Fe", "Si", "Si", "Si", "Si", "Si", "Si", "Si", "Si", "Si", "Si", "Si", "Si", "Si", "Si", "Si", "Si", "Si", "Si", "Si", "Si", "Si", "Si", "Si", "Si", "Si", "Si", "Si", "Si", "Si", "Si", "Fe", "Fe", "Fe", "Fe", "Fe", "Fe", "Fe", "Fe", "Fe", "Fe", "Fe", "Fe", "Fe", "Fe", "Fe", "Si", "Si", "Si", "Si", "Si", "Si", "Si", "Si", "Si", "Si", "Si", "Si", "Si", "Si", "Si", "Si", "Si", "Si", "Si", "Si", "Si", "Si", "Si", "Si", "Si", "Si", "Si", "Si", "Si", "Si", "Fe", "Fe", "Fe", "Fe", "Fe", "Fe", "Fe", "Fe", "Fe", "Fe", "Fe", "Fe", "Fe", "Fe", "Fe", "Si", "Si", "Si", "Si", "Si", "Si", "Si", "Si", "Si", "Si", "Si", "Si", "Si", "Si", "Si"], "cartesian_positions_angstrom": [[-7.15, -11.308, -17.421], [-8.044, -0.647, -17.405], [-10.661, -9.705, -17.394], [-4.524, -10.54, -17.405], [-5.352, -7.989, -17.386], [-4.592, -2.231, -17.338], [-2.768, -7.23, -17.343], [-8.884, -6.408, -17.327], [-7.987, -8.872, -17.344], [-9.82, -12.158, -17.339], [-1.931, -1.438, -17.306], [-9.812, -3.884, -17.274], [-3.655, -4.735, -17.276], [-6.297, -5.534, -17.25], [-7.173, -3.093, -17.252], [-6.22, -9.667, -16.22], [-3.678, -0.549, -16.141], [-11.559, -11.33, -16.16], [-5.419, -12.131, -16.167], [-8.908, -10.502, -16.155], [-9.783, -8.086, -16.087], [-3.654, -8.9, -16.087], [-2.85, -3.06, -16.054], [-8.9, -2.244, -16.054], [-7.113, -7.244, -16.028], [-10.628, -5.596, -15.999], [-5.386, -3.878, -15.972], [-8.071, -4.772, -15.967], [-6.318, -1.412, -16.003], [-4.507, -6.412, -15.997], [-2.808, -7.32, -14.771], [-7.102, -11.213, -14.639], [-10.61, -9.872, -14.516], [-6.19, -5.586, -14.466], [-9.869, -3.721, -14.453], [-3.607, -4.739, -14.424], [-7.195, -3.08, -14.423], [-8.212, -0.446, -14.371], [-8.857, -6.637, -14.273], [-4.444, -1.867, -14.224], [-5.5, -8.389, -14.215], [-2.312, -4.419, -12.057], [-6.715, -4.411, -12.059], [-6.616, -10.975, -11.96], [-10.754, -10.692, -11.928], [-4.417, -0.178, -11.867], [-12.976, -12.189, -11.794], [-8.897, -5.89, -11.68], [-4.377, -7.528, -10.156], [-6.457, -9.174, -9.873], [-8.724, -7.724, -9.789], [-2.198, -3.031, -9.782], [-8.688, -1.57, -9.786], [-11.012, -9.106, -9.774], [-6.527, -3.138, -9.709], [-4.403, -1.582, -9.662], [-4.356, -6.317, -7.763], [-6.546, -10.77, -7.69], [-10.946, -10.77, -7.662], [-2.209, -4.662, -7.655], [-4.373, -12.335, -7.625], [-8.741, -6.166, -7.622], [-8.749, -12.278, -7.586], [-6.516, -4.713, -7.591], [-6.555, -3.09, -5.463], [-2.185, -3.09, -5.463], [-6.555, -9.27, -5.463], [-10.925, -9.27, -5.463], [-8.74, -7.725, -5.463], [-4.37, -7.725, -5.463], [-4.37, -1.545, -5.463], [-8.74, -1.545, -5.463], [-4.37, 0.0, -3.278], [0.0, 0.0, -3.278], [-4.37, -6.18, -3.278], [-8.74, -6.18, -3.278], [-6.555, -4.635, -3.278], [-2.185, -4.635, -3.278], [-6.555, -10.816, -3.278], [-10.925, -10.816, -3.278], [-6.555, -9.27, -1.092], [-10.925, -9.27, -1.092], [-2.185, -3.09, -1.092], [-6.555, -3.09, -1.092], [-4.37, -1.545, -1.092], [-8.74, -1.545, -1.092], [-4.37, -7.725, -1.092], [-8.74, -7.725, -1.092], [-4.37, -6.18, 1.092], [-8.74, -6.18, 1.092], [0.0, 0.0, 1.092], [-4.37, 0.0, 1.092], [-6.555, -10.816, 1.092], [-10.925, -10.816, 1.092], [-2.185, -4.635, 1.092], [-6.555, -4.635, 1.092], [-2.185, -3.09, 3.278], [-6.555, -3.09, 3.278], [-10.925, -9.27, 3.278], [-6.555, -9.27, 3.278], [-4.37, -7.725, 3.278], [-8.74, -7.725, 3.278], [-8.74, -1.545, 3.278], [-4.37, -1.545, 3.278], [0.0, 0.0, 5.463], [-4.37, 0.0, 5.463], [-8.74, -6.18, 5.463], [-4.37, -6.18, 5.463], [-2.185, -4.635, 5.463], [-6.555, -4.635, 5.463], [-10.925, -10.816, 5.463], [-6.555, -10.816, 5.463], [-6.683, -9.087, 7.483], [-4.395, -7.756, 7.565], [-10.837, -9.125, 7.56], [-8.751, -1.607, 7.62], [-4.355, -1.583, 7.652], [-2.2, -3.141, 7.671], [-6.556, -3.154, 7.712], [-8.761, -7.476, 7.802], [-8.554, -12.12, 9.571], [-1.949, -4.905, 9.64], [-4.406, -12.321, 9.69], [-4.23, -6.221, 9.701], [-6.413, -10.496, 9.714], [-10.874, -10.802, 9.715], [-6.38, -4.569, 10.102], [-9.754, -7.308, 11.851], [-3.986, -7.966, 11.988], [-9.027, -1.335, 12.074], [-3.81, -0.307, 12.155], [-6.444, -9.288, 12.23], [-2.235, -4.635, 12.282], [-7.084, -6.49, 12.262], [-8.128, -4.034, 12.31], [-11.656, -10.805, 12.34], [-9.106, -9.972, 12.354], [-5.474, -3.256, 12.37], [-8.16, -8.212, 13.74], [-9.028, -5.727, 13.748], [-10.789, -8.983, 13.809], [-4.618, -9.829, 13.782], [-2.866, -6.547, 13.798], [-7.301, -2.387, 13.836], [-9.862, -3.191, 13.839], [-2.022, -0.782, 13.87], [-5.572, -7.363, 13.839], [-7.325, -10.743, 13.857], [-9.887, -11.56, 13.888], [-12.501, -12.316, 13.939], [-4.653, -1.663, 13.971], [-3.806, -4.05, 13.945], [-6.418, -4.928, 13.923], [-5.513, -11.478, 15.071], [-6.407, -9.062, 15.045], [-9.88, -7.367, 15.08], [-9.039, -9.859, 15.072], [-1.992, -4.869, 15.072], [-4.628, -5.746, 15.081], [-8.166, -4.058, 15.087], [-2.866, -2.418, 15.129], [-7.358, -6.586, 15.101], [-3.809, -8.183, 15.093], [-11.602, -10.633, 15.113], [-6.407, -0.802, 15.14], [-9.024, -1.59, 15.189], [-5.62, -3.269, 15.161], [-8.147, -12.355, 15.197], [-9.899, -7.375, 17.45], [-7.293, -6.553, 17.458], [-4.653, -5.725, 17.448], [-2.021, -4.897, 17.451], [-11.643, -10.667, 17.466], [-9.023, -9.846, 17.451], [-6.412, -9.027, 17.435], [-3.786, -8.199, 17.452], [-9.029, -1.609, 17.51], [-6.406, -0.786, 17.488], [-8.147, -12.322, 17.51], [-5.53, -11.495, 17.451], [-8.161, -4.077, 17.464], [-5.548, -3.254, 17.494], [-2.898, -2.431, 17.481], [-8.155, -8.202, 18.876], [-5.533, -7.377, 18.856], [-2.909, -6.549, 18.864], [-9.03, -5.731, 18.878], [-9.898, -11.491, 18.89], [-7.275, -10.666, 18.881], [-4.657, -9.845, 18.87], [-10.776, -9.02, 18.872], [-7.284, -2.433, 18.905], [-4.658, -1.61, 18.898], [-2.033, -0.78, 18.904], [-12.522, -12.314, 18.886], [-6.41, -4.909, 18.881], [-3.785, -4.082, 18.875], [-1.161, -3.258, 18.9], [-9.904, -7.376, 20.251], [-7.279, -6.556, 20.253], [-4.659, -5.732, 20.253], [-2.04, -4.909, 20.258], [-11.65, -10.666, 20.263], [-9.026, -9.844, 20.257], [-6.4, -9.019, 20.253], [-3.784, -8.196, 20.248], [-9.026, -1.603, 20.279], [-6.406, -0.78, 20.275], [-8.152, -12.317, 20.274], [-5.528, -11.488, 20.266], [-8.153, -4.086, 20.267], [-5.53, -3.262, 20.271], [-2.91, -2.435, 20.272], [-9.902, -7.377, 22.587], [-7.272, -6.548, 22.589], [-4.652, -5.721, 22.596], [-2.033, -4.895, 22.597], [-11.657, -10.685, 22.606], [-9.031, -9.858, 22.595], [-6.405, -9.03, 22.593], [-3.785, -8.204, 22.59], [-9.025, -1.602, 22.619], [-6.407, -0.785, 22.618], [-8.158, -12.33, 22.616], [-5.534, -11.505, 22.608], [-8.146, -4.068, 22.605], [-5.526, -3.247, 22.613], [-2.909, -2.426, 22.616], [-8.152, -8.202, 23.959], [-5.53, -7.375, 23.969], [-2.904, -6.546, 23.967], [-9.021, -5.722, 23.961], [-9.906, -11.505, 23.992], [-7.284, -10.68, 23.977], [-4.664, -9.855, 23.977], [-10.778, -9.03, 23.965], [-7.274, -2.428, 24.006], [-4.656, -1.608, 24.014], [-2.039, -0.787, 24.007], [-12.53, -12.326, 24.013], [-6.398, -4.899, 23.981], [-3.776, -4.072, 23.996], [-1.156, -3.248, 23.989], [-9.893, -7.378, 25.362], [-7.279, -6.554, 25.367], [-4.652, -5.73, 25.395], [-2.02, -4.898, 25.377], [-11.653, -10.671, 25.416], [-9.025, -9.853, 25.368], [-6.414, -9.025, 25.394], [-3.784, -8.202, 25.358], [-9.034, -1.614, 25.438], [-6.405, -0.78, 25.441], [-8.154, -12.32, 25.442], [-5.546, -11.493, 25.408], [-8.149, -4.084, 25.395], [-5.527, -3.26, 25.413], [-2.906, -2.428, 25.444]]}}], "notes_on_the_results": {"notes": ["the search could add or remove atoms at the chemical potentials given, as if from a reservoir, and the interface energy includes what that gained; had the two crystals been their only source, with pure elements left over, the same cells would give 2.32 J/m², or less if those elements reacted in turn"]}, "run_times": ["structure search with the learned potential PET-MAD, 4 runs (178 to 258 atoms): 1,040 to 2,724 s each on 16 vCPUs (AMD EPYC).", "r²SCAN relaxation in our DFT code (258 atoms): 320 s on 60 vCPUs (Intel Xeon).", "r²SCAN single point in our DFT code (258 atoms): 1,373 s on 60 vCPUs (Intel Xeon)."]}